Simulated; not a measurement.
{"formula": "CsTlBr3", "space_group": "R-3", "property": "relaxed structure and formation energy", "method": {"name": "r²SCAN+rVV10", "program": "our DFT code"}, "notes": ["A learned potential took the relaxation's first steps, and DFT finished it. No distortion of lower symmetry was looked for, except any that an order of spins or orbitals brings, so the crystal may be unstable against one.", "The values with spin–orbit coupling rest on a further run, with no atom moved. All the others leave it out. In our tests on six compounds, our DFT code and VASP differed by 0.01 eV per atom on average in the coupling's effect on the formation energy.", "The hull is built from a list of measured and predicted phases of these elements, in the same method. Most of those were relaxed by a learned potential and then loosely by DFT, which in a few left the potential's cell as it was.", "Without spin–orbit coupling, which lowers free atoms of Tl, Pb, Bi and Po, the cohesive energy is too high.", "A label such as Tl1 counts that element's sites, in the structure's order.", "The formation energy is relative to bcc Cs, hcp Tl and solid Br₂."], "caution": "Some of these results are doubtful; see the notes after them.", "values": {"formation_energy_eV_per_atom": -1.284, "energy_above_hull_meV_per_atom": 18, "cohesive_energy_eV_per_atom": 2.8, "band_gap_eV": 0.72, "gap_is_direct": false, "least_direct_gap_eV": 1.26, "density_g_per_cm3": 5.01, "volume_Å3_per_atom": 38.27, "magnetic_order": "none", "formation_energy_with_spin_orbit_eV_per_atom": -1.261, "band_gap_with_spin_orbit_eV": 0.69, "least_direct_gap_with_spin_orbit_eV": 1.24, "dimensions_of_bonding": 3, "is_polar": false, "nearest_neighbours_Å": {"Tl–Br": 2.76, "Cs–Br": 3.69}, "neighbours": {"Cs": "9 Br (3 at 3.69, 3 at 3.94 and 3 at 4.11 Å) [3 more Br at 4.64 Å]", "Tl1": "6 Br at 2.76 Å [TlBr₆ octahedron]", "Tl2": "6 Br at 3.08 Å [TlBr₆ octahedron, angles 85 to 95°]", "Br": "2 Tl at 2.76 and 3.08 Å (161° apart) and 3 Cs (1 at 3.69, 1 at 3.94 and 1 at 4.11 Å)"}, "lowest_mixture_of_other_formulas": [{"formula": "Cs11Tl6Br29", "space_group": "C2", "share_of_atoms": 0.767, "formation_energy_eV_per_atom": -1.36, "structure_is_by_analogy": true}, {"formula": "TlBr", "space_group": "Pm-3m", "share_of_atoms": 0.2, "formation_energy_eV_per_atom": -0.954, "structure_is_from": "the Materials Project"}, {"formula": "CsBr", "space_group": "Pm-3m", "share_of_atoms": 0.033, "formation_energy_eV_per_atom": -2.06, "structure_is_from": "the Materials Project"}], "energy_above_that_mixture_meV_per_atom": 18}, "structure": {"cell": {"a": 8.32, "c": 19.149}, "sites": [["Cs", "6c", 0, 0, 0.2503], ["Tl", "3a", 0, 0, 0], ["Tl", "3b", 0, 0, 0.5], ["Br", "18f", 0.0253, 0.4558, 0.749]], "relaxed_in": "r²SCAN+rVV10", "before_relaxation": {"source": "a calculated one from the Open Quantum Materials Database", "space_group": "R-3", "cell": {"a": 8.436, "c": 19.709}, "sites": [["Cs", "6c", 0, 0, 0.2466], ["Tl", "3a", 0, 0, 0], ["Tl", "3b", 0, 0, 0.5], ["Br", "18f", 0.0256, 0.4532, 0.7482]]}}, "notes_on_the_results": {"notes": ["Through its 6 Br, each Tl shares corners with 6 Tl (Tl–Br–Tl 161°). That count leaves out Cs.", "Another structure of this formula, one from the Materials Project in space group Fm-3m, lies 5 meV per atom above the crystal, which counts as a tie, and has nearly the same volume.", "The relaxed crystal is itself among the listed phases, one from OQMD.", "No moments survive from a start with parallel spins.", "The band gap is indirect, from the zone-boundary point k = (0, 0.5, 1) to the zone-boundary point k = (0.5, 0, 0.5). The least direct gap lies at a point near k = (0.68, −0.32, 0.31). Here k is in the reciprocal axes of the conventional cell.", "At its size, the gap in r²SCAN+rVV10 is typically 20 to 40% too narrow, by our tests, and can be under half the real one."], "on_the_method": {"known_error": "On compounds with a large volume per atom in our tests, it missed measured formation enthalpies by 0.06 eV per atom and volumes by 1.7% on average. Its competing phases and elements may have used any of our builds. Put on one zero, their energies agreed within 0.13 meV per atom in nine of ten, but about one magnetic run in fifty ended in another state."}}, "run_times": {"relaxation_and_ground_state": ["The learned potential PET-MAD, first guess at the structure, which DFT may not use (10 atoms): 14 s on 4 vCPUs (AMD EPYC).", "Our DFT code, r²SCAN+rVV10 single point, 2 runs (10 atoms): 12 s (50 k-points) and 15 s (3×3×3 k-mesh, spin-polarised) on 4 vCPUs (Intel Xeon).", "Our DFT code, r²SCAN+rVV10 relaxation (10 atoms, 3×3×3 k-mesh, 7 steps): 34 s on 4 vCPUs (Intel Xeon).", "Our DFT code, r²SCAN+rVV10 relaxation (10 atoms, 5×5×5 k-mesh, 2 steps): 8 s on 16 vCPUs (Intel Xeon).", "Our DFT code, r²SCAN+rVV10 single point with band energies, 2 runs (10 atoms, 4×4×4 k-mesh): 11 s (bands at 56 k-points) and 14 s (bands at 72 k-points) on 16 vCPUs (Intel Xeon).", "Our DFT code, r²SCAN+rVV10 single point with band energies, 4 runs (10 atoms, 4×4×4 k-mesh): from 15 s to 22 s (both of those: bands at 19 k-points) on 4 vCPUs (Intel Xeon), summing to 71 s.", "Our DFT code, r²SCAN+rVV10+SOC single point with band energies (10 atoms, 50 k-points, bands at 10 k-points): 13 s on 16 vCPUs (Intel Xeon).", "Together these used 22 vCPU-minutes."]}}